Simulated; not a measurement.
{"formula": "PbS", "space_group": "Cmcm", "property": "Bader charges", "method": {"name": "r²SCAN+rVV10, with Bader's analysis of the density", "program": "our DFT code", "known_error": "In our tests on over 100 crystals, our DFT code's and VASP's mean charges of an element differed by 0.01 e in the median, and by about 0.3 e at most, in perchlorates, where our DFT code's match a calculation with all the electrons."}, "notes": ["A Bader charge is not an oxidation state: in a salt it's usually smaller, and in an alloy it also counts how the atoms share the space.", "Our own script averages the atoms' charges, and gives any maximum of the density on a bond between two like atoms of a non-metal or metalloid to those atoms.", "The values leave out spin–orbit coupling.", "The remaining notes are on the crystal's structure and ground state.", "Without spin–orbit coupling, the gap in r²SCAN+rVV10 of a compound of Pb, Bi or Po can be far wider than the real one, as it is in PbTe and Bi₂Te₃.", "With spin–orbit coupling a gap in r²SCAN+rVV10 is usually too narrow, so it needn't be nearer the real one than the gap without."], "values": {"mean_charges_e": {"Pb": 1.02, "S": -1.02}, "mean_basin_volumes_Å3": {"Pb": 24.3, "S": 27.3}}, "structure": {"cell": {"a": 4.13, "b": 11.734, "c": 4.258}, "sites": [["Pb", "4c", 0, 0.1276, 0.25], ["S", "4c", 0, 0.3562, 0.25]], "relaxed_in": "r²SCAN+rVV10", "starting_structure": "a calculated one from the Materials Project"}, "ground_state": {"method": "r²SCAN+rVV10", "program": "our DFT code", "energy_above_hull_meV_per_atom": 19, "magnetic_order": "none"}, "notes_on_the_results": {"notes": ["The remaining notes are on the crystal's structure and ground state.", "The crystal lies 19 meV per atom above another structure of this formula, a measured one (COD 9013402) in space group Fm-3m."]}, "run_times": {"this_property": ["Our DFT code, r²SCAN+rVV10 single point with Bader charges (4 atoms, 420 k-points): 8 s on 4 vCPUs (AMD EPYC)."]}}